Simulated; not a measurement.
{"formula": "TbCuS2", "space_group": "P2_1/c", "property": "lattice thermal conductivity", "of": {"temperature_K": 300}, "method": {"name": "the phonons' Boltzmann equation with three-phonon, four-phonon and isotope scattering, and wave-like tunnelling between branches, on forces from r²SCAN", "program": "Our DFT code, phono3py 4.13 and FourPhonon 1.3, with our own scripts for the force constants", "known_error": "In our test of r²SCAN near 300 K on 7 crystals with such strongly damped phonons, it was typically a factor of 1.4 from the measured value, and mostly too low."}, "notes": ["The conductivity is a mean over directions, for the perfect lattice as it is at 0 K, whether or not that survives to this temperature.", "The force constants were fitted to the forces in 86 randomly displaced supercells, with Born charges found by perturbation theory in our DFT code with r²SCAN.", "The strongest bonds set the cubic forces' share, which says little of a loosely held atom.", "The carriers' medians are weighted by the heat that each mode carries, and that of the free path needn't be the product of the other two. These medians follow whichever modes still carry the heat, so more scattering can raise them.", "Branches are counted from the lowest at each wavevector.", "The phonons' mesh has 441 wavevectors, and a listed mode's share of the heat is that of all its equivalent wavevectors together. The modes nearest Γ also stand for the longer waves that the mesh misses, so their shares, and those of the lowest frequencies, depend on the mesh. The four-phonon rates are sampled at random, so the lifetime and share of a mode that is scattered mostly that way can be far off.", "Tunnelling between branches is in the conductivity, and is left out of the shares of the heat and of the medians.", "The 4f levels of Tb, which scatter phonons and hold heat in a real crystal, are left out.", "An element's sites are numbered in the order in which the structure lists them.", "Wavevectors q are in the reciprocal axes of the conventional cell.", "Our tests of these vibrations against measurement had no crystal with a partly filled 4f shell in the core.", "The remaining notes are on the crystal's structure and ground state.", "Tb is calculated as trivalent, with its 4f electrons held in the core, so their moment and levels are left out. Its PAW file is pslibrary's, regenerated with an added f projector that was set by agreement with VASP.", "r²SCAN puts Cu's and Ag's filled d levels too high, so such a compound's gap is typically 0.6 to 1.1 eV too narrow, and can close."], "caution": "Some of these results are doubtful; see the notes after them.", "values": {"conductivity_W_per_m_K": 2.0, "conductivity_by_axis_W_per_m_K": {"a": 1.9, "b": 2.3, "c": 1.9}, "isotopically_pure_conductivity_W_per_m_K": 2.0, "conductivity_in_100_nm_grains_W_per_m_K": 1.4, "conductivity_by_axis_within_one_100_nm_grain_W_per_m_K": {"a": 1.2, "b": 1.6, "c": 1.4}, "frequency_below_which_heat_is_carried_in_100_nm_grains_cm-1": {"50%": 46, "90%": 126}, "percent_of_heat_by_the_lowest_three_branches_in_100_nm_grains": 74, "lattice_thermal_diffusivity_mm2_per_s": 0.99, "isochoric_heat_capacity_MJ_per_m3_K": 2.06, "heat_carriers": {"median_free_path_nm": 38, "median_speed_km_per_s": 2.5, "median_lifetime_ps": 15, "percent_of_heat_capacity_that_carries_half_the_heat": 0.39}, "frequency_below_which_heat_is_carried_cm-1": {"50%": 39, "90%": 102}, "percent_of_heat_by_frequency_cm-1": {"0 to 20": 10, "20 to 40": 44, "40 to 60": 27, "60 to 80": 5, "80 to 100": 4, "100 to 120": 3, "120 to 140": 2, "140 to 160": 0, "over 160": 5}, "percent_of_heat_by_branch": {"1": 26, "2": 29, "3": 28, "4": 1, "5": 1, "6": 0, "7 to 48": 15}, "modes_that_carry_the_most_heat": [{"branch": 3, "at": "q = (0, 1/7, 0)", "equivalent_wavevectors": 2, "frequency_cm-1": 35, "speed_km_per_s": 5.0, "lifetime_ps": 45, "percent_of_heat": 7.5}, {"branch": 3, "at": "q = (1/9, 0, 0)", "equivalent_wavevectors": 2, "frequency_cm-1": 26, "speed_km_per_s": 4.3, "lifetime_ps": 59, "percent_of_heat": 6.0}, {"branch": 3, "at": "q = (1/9, 1/7, 0)", "equivalent_wavevectors": 4, "frequency_cm-1": 44, "speed_km_per_s": 4.4, "lifetime_ps": 15, "percent_of_heat": 3.2}, {"branch": 2, "at": "q = (0, 1/7, 1/7)", "equivalent_wavevectors": 4, "frequency_cm-1": 27, "speed_km_per_s": 2.6, "lifetime_ps": 37, "percent_of_heat": 2.9}, {"branch": 1, "at": "q = (0, 0, 1/7)", "equivalent_wavevectors": 2, "frequency_cm-1": 18, "speed_km_per_s": 2.6, "lifetime_ps": 59, "percent_of_heat": 2.8}, {"branch": 2, "at": "q = (1/9, 1/7, −1/7)", "equivalent_wavevectors": 4, "frequency_cm-1": 30, "speed_km_per_s": 2.5, "lifetime_ps": 36, "percent_of_heat": 2.5}, {"branch": 1, "at": "q = (1/9, 0, 0)", "equivalent_wavevectors": 2, "frequency_cm-1": 14, "speed_km_per_s": 2.5, "lifetime_ps": 68, "percent_of_heat": 2.3}, {"branch": 3, "at": "q = (1/9, 0, −1/7)", "equivalent_wavevectors": 2, "frequency_cm-1": 40, "speed_km_per_s": 4.5, "lifetime_ps": 18, "percent_of_heat": 2.2}], "heat_capacity_weighted_anharmonic_linewidth_percent_of_frequency": 4.2, "cubic_forces_at_classical_thermal_displacements_percent_of_harmonic": 20, "four_phonon_percent_of_heat_carrying_phonons_scattering": 16, "tunnelling_percent_of_conductivity": 12}, "structure": {"cell": {"a": 6.382, "b": 7.006, "c": 6.731, "beta": 97.46}, "sites": [["Tb", "4e", 0.1932, 0.0492, 0.3019], ["Cu", "4e", 0.4174, 0.6574, 0.4459], ["S", "4e", 0.0762, 0.7266, 0.4975], ["S", "4e", 0.4108, 0.115, 0.7198]], "relaxed_in": "r²SCAN", "starting_structure": "a measured one from the Crystallography Open Database"}, "ground_state": {"method": "r²SCAN", "program": "our DFT code", "energy_above_hull_meV_per_atom": 0, "magnetic_order_without_4f_moments": "none"}, "notes_on_the_results": {"notes": ["The conductivity would be 21% higher without four-phonon scattering, and unchanged in the relaxation-time approximation.", "Our own correction for the longest sound waves, which phono3py's mesh samples poorly, gives 17% of the conductivity.", "The grains' walls are taken to scatter every phonon. The conductivity in grains includes 0.24 W/(m K) of tunnelling, which was calculated again with the walls' scattering added to the modes' widths. The values by axis within one grain include tunnelling.", "Tunnelling isn't calculated again for the mean values without four-phonon scattering and with one isotope of each element, but is held at 0.24 W/(m K).", "By the fitted force constants, the lowest optical mode at Γ is 62 cm⁻¹, with 92% of its kinetic energy on Cu; and the lowest mode of the waves that double the cell, at q = (1/2, 0, 0), is 50 cm⁻¹, moving the atoms mostly along c, with 71% of its kinetic energy on Tb, 16% on Cu and 13% on S (12% on S1). A mode can be low because its atoms are heavy, so these shares needn't show which atom is held most loosely.", "At 300 K its phonons are strongly damped. Heat then also shifts their frequencies, which is left out, and can change the value by a third or more.", "A separate calculation of its harmonic spectrum, by frozen waves, found no imaginary mode at its own wavevectors.", "The remaining notes are on the crystal's structure and ground state.", "Learned potentials relaxed some other structures of this formula and put them higher, and DFT didn't calculate them, so one may still be lower."]}, "run_times": {"this_property": ["Drawing of randomly displaced supercells: 2 s on 4 vCPUs (AMD EPYC).", "Our DFT code, r²SCAN single point, 90 runs: from 10 s (48 atoms, 2×2×2 k-mesh) to 43 s (80 atoms, 12 k-points) on 16 vCPUs (AMD EPYC), summing to 33 min.", "Our DFT code, r²SCAN DFPT permittivity and Born charges with their ground state (16 atoms, 90 k-points, 384-point k-mesh for the field's response in a reduced basis): 7.5 min on 16 vCPUs (AMD EPYC).", "phono3py and FourPhonon, phonon Boltzmann transport with three-phonon scattering and randomly sampled four-phonon processes, after a fit of force constants to given forces (16 atoms, 441 three-phonon q-points): 6.5 min on 16 vCPUs (AMD EPYC).", "Together these used 12 vCPU-hours."]}}